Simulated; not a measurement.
{"series": "Conductors on both sides of 11 atomic planes of Ta-terminated WC-type TaN(0001)", "what_changes": "the conductor, and with it the match of the lattices", "about": "These values are gathered from the members' own records, and the series may have further members that aren't given here. A pair of members is compared in the methods that have both. The methods disagree on it if two put it in opposite orders, each by more than any stated margin, and it's otherwise too close to tell if one is within that margin. Signs are counted likewise. A percentage is null where the mean size is within the margin. Agreement between methods doesn't show that they're right.", "quantities": [{"quantity": "the specific resistance at 300 K, in fΩ m²", "methods_and_checks": ["Landauer transmission at zero bias between perfect leads, by plane-wave DFT, with every method on one structure. The value is 1/G − (1/G₁ + 1/G₂)/2, where G₁ and G₂ are the ballistic conductances of the two leads alone. This method missed its lab check. On sharp joins of 27 pairs of elemental metals, the main method differed from the resistances measured in cold, mostly sputtered multilayers by a factor of 1.8 on average, with 16 too high, and several off by over threefold. A magnet counted by a quarter of the sum of its two spins' resistances. Without the 4 pairs that mix most in those samples the mean factor was 1.6. Where two pairs' measurements differ by over 75%, it ordered them rightly 83% of the time. Through a layer of h-BN it was many orders of magnitude under the one measurement, whose transferred sheet may not have been in clean contact. We found no usable measurement for a conducting liner, a residue or a compound's join."], "members": [{"member": "Cu(111)", "note": "4:3:4 cells of Cu:TaN:Cu, with their closest rows of metal atoms 30° apart and strains of up to 0.4%. In r²SCAN, PBEsol and LAK: under 1% of the channels pass, so this is tunnelling, for which the method gives only trends and orders of magnitude. Other forms, in r²SCAN: 2.1e+03 (0.00 J/m² higher).", "r²SCAN": 2110.0, "PBEsol": 1290.0, "LAK": 2730.0}, {"member": "Ru(0001)", "note": "16:13:16 cells of Ru:TaN:Ru, with their closest rows of metal atoms 14° apart and strains of up to 1.4%. In r²SCAN, PBEsol and LAK: under 1% of the channels pass, so this is tunnelling, for which the method gives only trends and orders of magnitude.", "r²SCAN": 72.2, "PBEsol": 76.3, "LAK": 65.7}], "agreement": {"margin": 0.02, "all methods": {"on_each_member's_sign": {"agree": 2, "disagree": 0}, "on_each_pair's_order": {"agree": 1, "disagree": 0}}, "PBEsol against r²SCAN": {"on_each_member's_sign": {"agree": 2, "disagree": 0}, "on_each_pair's_order": {"agree": 1, "disagree": 0}, "mean_difference": -408.0, "mean_absolute_difference_as_percent_of_the_mean_size": 37.8, "mean_absolute_difference_in_changes_between_members_as_percent_of_their_mean_size": 40.4}, "LAK against r²SCAN": {"on_each_member's_sign": {"agree": 2, "disagree": 0}, "on_each_pair's_order": {"agree": 1, "disagree": 0}, "mean_difference": 307.0, "mean_absolute_difference_as_percent_of_the_mean_size": 28.7, "mean_absolute_difference_in_changes_between_members_as_percent_of_their_mean_size": 30.7}}}, {"quantity": "the work of adhesion (the least, where several interfaces were parted), in J/m²", "methods_and_checks": ["Plane-wave DFT, at 0 K, with the other methods as single points. Works of adhesion missed our lab check, on 12 similar pairs, nearly all with Cu. Clean cells at 0 K differed from the measurements, most of which were made hot, by 99% of their size on average (10 too high)."], "members": [{"member": "Cu(111)", "note": "4:3:4 cells of Cu:TaN:Cu, with their closest rows of metal atoms 30° apart and strains of up to 0.4%.", "r²SCAN": 3.85, "PBEsol": 4.03, "RPBE": 3.15}, {"member": "Ru(0001)", "note": "16:13:16 cells of Ru:TaN:Ru, with their closest rows of metal atoms 14° apart and strains of up to 1.4%.", "r²SCAN": 5.56, "PBEsol": 5.76, "RPBE": 4.82}], "agreement": {"margin": 0.05, "all methods": {"on_each_member's_sign": {"agree": 2, "disagree": 0}, "on_each_pair's_order": {"agree": 1, "disagree": 0}}, "PBEsol against r²SCAN": {"on_each_member's_sign": {"agree": 2, "disagree": 0}, "on_each_pair's_order": {"agree": 1, "disagree": 0}, "mean_difference": 0.19, "mean_absolute_difference_as_percent_of_the_mean_size": 4.0, "mean_absolute_difference_in_changes_between_members_as_percent_of_their_mean_size": 1.2}, "RPBE against r²SCAN": {"on_each_member's_sign": {"agree": 2, "disagree": 0}, "on_each_pair's_order": {"agree": 1, "disagree": 0}, "mean_difference": -0.72, "mean_absolute_difference_as_percent_of_the_mean_size": 15.3, "mean_absolute_difference_in_changes_between_members_as_percent_of_their_mean_size": 2.3}}}]}